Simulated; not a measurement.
{"formula": "FeNbF6", "space_group": "P-1", "property": "shifts of the vibrations at Γ with pressure", "method": {"name": "harmonic modes at Γ, from force constants by displacements in r²SCAN+U, in cells with 2% less and more volume, with the shape and atoms relaxed, in the same magnetic order", "program": "The DFT code, with our own scripts for the modes and their slopes", "known_error": "We haven't tested a magnet's slopes against measurement, but in 14 insulators without moments, half of 62 measured slopes, all under 10 cm⁻¹ per GPa, were met within 0.4."}, "notes": ["A Grüneisen parameter is −d ln ν/d ln V, and a slope is that times the frequency over the bulk modulus, both at zero pressure and 0 K.", "In our tests, two codes' Grüneisen parameters differed by up to 0.15 for lines above 170 cm⁻¹, and mostly by up to 0.4 for those from 90 to 150, and none under 90 was compared. For a line near 90 cm⁻¹ that pressure softens fast, they were −5.9 and −4.4.", "Polar modes are taken at their transverse frequencies.", "The cell's angles change too, so the axes' changes needn't add up to the volume's.", "The remaining notes are on the crystal's structure and ground state.", "A non-collinear magnetic order, of which none was calculated, may be lower.", "r²SCAN+U can choose the wrong magnetic order, or give one to a crystal that really has none.", "With a U, an order of the d orbitals can distort a crystal far more than it really does."], "caution": "The crystal's structure or ground state is in some doubt; see the notes after the results.", "structure": {"cell": {"a": 5.168, "b": 5.205, "c": 5.568, "alpha": 63.75, "beta": 65, "gamma": 62}, "sites": [["Fe", "1a", 0, 0, 0], ["Nb", "1h", 0.5, 0.5, 0.5], ["F", "2i", 0.1435, 0.3745, 0.7379], ["F", "2i", 0.2533, 0.8702, 0.2515], ["F", "2i", 0.3665, 0.7384, 0.7497]], "relaxed_in": "r²SCAN+U (U = 2.5 eV on Fe)", "starting_structure": "a calculated one from the Materials Project"}, "values": {"highest_mode_slope_cm-1_per_GPa": -6.5, "highest_mode_gruneisen_parameter": -0.11, "least_gruneisen_parameter_of_modes_from_50_cm-1": -1.2, "modes": [{"frequency_cm-1": 93, "symmetry": "Ag", "allowed_in": "Raman", "gruneisen_parameter": 4.0, "slope_cm-1_per_GPa": 34.8, "kinetic_energy_and_motion": "F 100%"}, {"frequency_cm-1": 101, "symmetry": "Ag", "allowed_in": "Raman", "gruneisen_parameter": 3.0, "slope_cm-1_per_GPa": 28.6, "kinetic_energy_and_motion": "F 100%"}, {"frequency_cm-1": 123, "symmetry": "Au", "allowed_in": "infrared", "gruneisen_parameter": -1.2, "slope_cm-1_per_GPa": -13.5, "kinetic_energy_and_motion": "F 89%"}, {"frequency_cm-1": 139, "symmetry": "Au", "allowed_in": "infrared", "gruneisen_parameter": -0.6, "slope_cm-1_per_GPa": -7.5, "kinetic_energy_and_motion": "F 87%"}, {"frequency_cm-1": 165, "symmetry": "Au", "allowed_in": "infrared", "gruneisen_parameter": 0.6, "slope_cm-1_per_GPa": 8.5, "kinetic_energy_and_motion": "F 75%, Fe 21%"}, {"frequency_cm-1": 175, "symmetry": "Ag", "allowed_in": "Raman", "gruneisen_parameter": 2.3, "slope_cm-1_per_GPa": 37.6, "kinetic_energy_and_motion": "F 100%"}, {"frequency_cm-1": 187, "symmetry": "Au", "allowed_in": "infrared", "gruneisen_parameter": -0.11, "slope_cm-1_per_GPa": -1.9, "kinetic_energy_and_motion": "F 44%, Fe 37%, Nb 19%"}, {"frequency_cm-1": 193, "symmetry": "Au", "allowed_in": "infrared", "gruneisen_parameter": 0.13, "slope_cm-1_per_GPa": 2.3, "kinetic_energy_and_motion": "F 49%, Fe 34%, Nb 17%"}, {"frequency_cm-1": 212, "symmetry": "Au", "allowed_in": "infrared", "gruneisen_parameter": 0.12, "slope_cm-1_per_GPa": 2.4, "kinetic_energy_and_motion": "F 75%"}, {"frequency_cm-1": 212, "symmetry": "Ag", "allowed_in": "Raman", "gruneisen_parameter": 1.76, "slope_cm-1_per_GPa": 34.8, "kinetic_energy_and_motion": "F 100%"}, {"frequency_cm-1": 228, "symmetry": "Ag", "allowed_in": "Raman", "gruneisen_parameter": 0.65, "slope_cm-1_per_GPa": 13.7, "kinetic_energy_and_motion": "F 100%"}, {"frequency_cm-1": 252, "symmetry": "Ag", "allowed_in": "Raman", "gruneisen_parameter": 0.15, "slope_cm-1_per_GPa": 3.6, "kinetic_energy_and_motion": "F 100%"}, {"frequency_cm-1": 277, "symmetry": "Au", "allowed_in": "infrared", "gruneisen_parameter": 0.49, "slope_cm-1_per_GPa": 12.7, "kinetic_energy_and_motion": "Fe 45%, F 35%, Nb 20%; stretches Fe–F"}, {"frequency_cm-1": 278, "symmetry": "Ag", "allowed_in": "Raman", "gruneisen_parameter": 1.42, "slope_cm-1_per_GPa": 36.9, "kinetic_energy_and_motion": "F 100%; stretches Nb–F"}, {"frequency_cm-1": 291, "symmetry": "Au", "allowed_in": "infrared", "gruneisen_parameter": 0.69, "slope_cm-1_per_GPa": 18.8, "kinetic_energy_and_motion": "F 43%, Fe 36%, Nb 22%; stretches Fe–F"}, {"frequency_cm-1": 346, "symmetry": "Au", "allowed_in": "infrared", "gruneisen_parameter": 0.6, "slope_cm-1_per_GPa": 19.3, "kinetic_energy_and_motion": "F 38%, Fe 37%, Nb 25%; stretches Fe–F"}, {"frequency_cm-1": 471, "symmetry": "Ag", "allowed_in": "Raman", "gruneisen_parameter": -0.19, "slope_cm-1_per_GPa": -8.2, "kinetic_energy_and_motion": "F 100%; stretches Nb–F and Fe–F"}, {"frequency_cm-1": 490, "symmetry": "Au", "allowed_in": "infrared", "gruneisen_parameter": -0.06, "slope_cm-1_per_GPa": -2.6, "kinetic_energy_and_motion": "F 81%, Nb 17%; stretches Nb–F"}, {"frequency_cm-1": 504, "symmetry": "Au", "allowed_in": "infrared", "gruneisen_parameter": -0.1, "slope_cm-1_per_GPa": -4.6, "kinetic_energy_and_motion": "F 79%, Nb 21%; stretches Nb–F"}, {"frequency_cm-1": 534, "symmetry": "Au", "allowed_in": "infrared", "gruneisen_parameter": 0.03, "slope_cm-1_per_GPa": 1.3, "kinetic_energy_and_motion": "F 74%, Nb 26%; stretches Nb–F"}, {"frequency_cm-1": 627, "symmetry": "Ag", "allowed_in": "Raman", "gruneisen_parameter": -0.11, "slope_cm-1_per_GPa": -6.5, "kinetic_energy_and_motion": "F 100%; stretches Nb–F and Fe–F"}], "bulk_modulus_GPa": 11, "percent_change_of_axes_for_1_percent_of_volume": {"a": 0.64, "b": 0.56, "c": 0.06}}, "ground_state": {"method": "r²SCAN+U", "program": "dft", "energy_above_hull_meV_per_atom": 2, "magnetic_order": "ferrimagnetic"}, "notes_on_the_results": {"notes": ["A separate calculation of its harmonic spectrum, by frozen waves, found no imaginary mode at its own wavevectors.", "The remaining notes are on the crystal's structure and ground state.", "The crystal's relaxation began in space group R-3 with 8 atoms in the primitive cell, and didn't keep that symmetry.", "The crystal has moments on Nb, which has no U, and in our tests on such compounds the gap in r²SCAN+U was typically a third of HSE06's."]}, "run_times": {"this_property": ["r²SCAN+U relaxation in a fixed cell, 11 runs (8 atoms, 7×7×7 k-mesh, spin-polarised): from 18 s (1 step) to 66 s (6 steps) on 16 vCPUs (AMD EPYC), summing to 9.1 min.", "r²SCAN+U finite-difference Γ-point phonons with their ground state, 3 runs (8 atoms, 6×6×6 k-mesh, spin-polarised): 2.9 to 4.7 min each on 16 vCPUs (AMD EPYC), summing to 12 min.", "Together these used 5.7 vCPU-hours."]}}